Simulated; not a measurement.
{"formula": "Fe3Co5", "space_group": "Fmmm", "property": "orbital make-up of the electronic states", "method": {"name": "r²SCAN, with Löwdin's projections of the states", "program": "our DFT code", "known_error": "In our tests on 61 crystals, our DFT code and VASP agreed within 0.05 eV on a centre and 1 point on a share nine times in ten, but another choice of orbitals often changes a share by 10 to 60% of itself, and typically moves a centre by 0.1 eV, or by 0.3 for an early metal's d and 0.7 for a metal's p."}, "notes": ["Our DFT code projects the states on free atoms' orbitals, made orthogonal by Löwdin's method, and our own script averages over energy, so counts and shares are approximate.", "A shell's centre is the mean energy of the middle 80% of its filled states, over all its element's atoms, and its marks are the means around their 10% and 90% points. Its count includes its share of the bonds, so a formally empty shell has one too.", "Energies are from the Fermi level, and states are counted down to −12 eV. A shell may have gaps between its marks, so its centre is a mean and needn't be a level. Weight in a distant band can pull a mark far out, and the centre too.", "Densities of states are of both spins, and are converged to about 5%, except beside narrow peaks and in dips. Those at the Fermi level are averaged over about 0.1 eV, so beside a steep edge they take in its tail.", "The rest of the states lies in shells that aren't named, such as most elements' outer s, or in no orbital, as between the atoms. Most metals' empty p shells aren't projected on, so their neighbours' counts and shares take in part of that weight.", "The remaining notes are on the crystal's structure and ground state.", "r²SCAN puts the magnetic metals Cr, Fe and Co too low in energy beside many of their compounds, so one that has been made can seem unstable, most of all where that element is among its competing phases.", "r²SCAN can give a metal moments that are too large, or that the real one lacks, and can choose the wrong order."], "caution": "The crystal's structure or ground state is in some doubt; see the notes after the results.", "structure": {"cell": {"a": 5.651, "b": 7.989, "c": 8.003}, "sites": [["Fe", "4a", 0, 0, 0], ["Fe", "8d", 0.25, 0, 0.25], ["Co", "4b", 0, 0, 0.5], ["Co", "8c", 0, 0.25, 0.25], ["Co", "8e", 0.25, 0.25, 0]], "relaxed_in": "r²SCAN", "starting_structure": "a calculated one from the Alexandria database"}, "values": {"filled_shells": {"Fe 3d": {"electrons_per_atom": 6.7, "centre_eV": -3.13, "lower_mark_eV": -5.3, "upper_mark_eV": -1.4}, "Co 3d": {"electrons_per_atom": 7.7, "centre_eV": -3.2, "lower_mark_eV": -5.2, "upper_mark_eV": -1.5}}, "states_at_the_fermi_level_per_eV_per_atom": 0.58, "mean_states_per_eV_per_atom_in_ranges_from_the_fermi_level": {"−1.5 to 0 eV": 0.54, "−0.3 to 0 eV": 0.55, "0 to 0.3 eV": 0.7, "0 to 1.5 eV": 1.1}, "shares_at_the_fermi_level_percent": {"Co 3d": 57, "Fe 3d": 26, "the rest": 17}, "states_at_the_fermi_level_per_eV_per_atom_of_its_element": {"Fe 3d": 0.4, "Co 3d": 0.53}}, "ground_state": {"method": "r²SCAN", "program": "our DFT code", "energy_above_hull_meV_per_atom": 53, "magnetic_order": "ferromagnetic"}, "notes_on_the_results": {"notes": ["Within 1.5 eV of the Fermi level the density of states, per eV and atom and averaged over about 0.1 eV, is highest (1.51) at +1.45 eV. Within 1.5 eV of the Fermi level it is lowest (0.33) at −0.45 eV.", "The remaining notes are on the crystal's structure and ground state.", "Another structure of this formula, one from Alexandria in space group Cmmm, lies 39 meV per atom below the crystal."]}, "run_times": {"this_property": ["Our DFT code, r²SCAN single point with density of states (8 atoms, 9×9×9 k-mesh, 17×17×17 k-mesh for the density of states, spin-polarised): 96 s on 16 vCPUs (Intel Xeon)."]}}